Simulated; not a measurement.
{"material": "amorphous C₄₆Si₃₅B₁₁H₈ at 2.698 g/cm³", "nominal_atomic_percent": {"B": 11.0, "C": 46.0, "H": 8.0, "Si": 35.0}, "how_its_cells_were_made": "Learned potentials (NEPs) cooled 6 melts of about 106 atoms (starting temperature 3700 to 4000 K) at 8.2 to 33 K/ps, at the stated density. Of several coolings of each, the amorphous one of lowest energy was annealed by the learned potential PET-MAD. The amorphous ones were 5 from the NEP fitted to PBEsol. VASP, in r²SCAN+rVV10 without spin, then relaxed each glass's atoms at 0 K. Springs hindered gas molecules from forming while it was hot. The density is an input. So fast a quench leaves far more dangling bonds than a real film has, and the composition may really crystallise or unmix.", "remarks": ["Some of these results are doubtful; see the notes after them."], "cell": "Number 3 of 5. One cell's values scatter about the glass's.", "atoms_in_the_cell": {"B": 12, "C": 49, "H": 8, "Si": 37}, "structure": {"method": "A learned potential's quench, last relaxed in r²SCAN+rVV10 by our DFT code.", "cubic_cell_side_angstrom": 10.281, "positions_angstrom": {"B": [[2.64, 4.0, 5.12], [7.3, 4.33, 7.9], [9.08, 4.03, 1.56], [8.83, 10.16, 5.86], [8.28, 7.92, 4.94], [2.37, 2.13, 6.99], [1.55, 5.59, 3.64], [7.92, 8.25, 7.75], [6.42, 9.84, 7.86], [5.51, 2.75, 6.38], [1.73, 6.92, 2.6], [2.59, 9.17, 3.63]], "C": [[2.33, 8.51, 5.13], [8.54, 1.4, 5.41], [6.89, 1.81, 0.25], [6.21, 8.35, 8.06], [9.65, 1.82, 8.48], [8.86, 7.86, 9.04], [5.36, 1.54, 5.3], [7.65, 7.47, 3.5], [4.46, 3.82, 9.44], [2.53, 1.69, 8.54], [5.14, 6.78, 5.46], [8.02, 7.29, 6.36], [1.17, 9.38, 8.03], [4.35, 3.85, 6.45], [2.45, 2.59, 1.14], [8.04, 10.02, 7.31], [5.42, 2.83, 2.71], [6.29, 5.52, 8.13], [9.64, 2.93, 0.6], [2.63, 3.66, 6.61], [6.83, 8.93, 0.58], [2.29, 8.31, 2.32], [0.51, 6.57, 6.89], [4.99, 4.31, 2.16], [0.49, 6.68, 3.68], [1.98, 1.13, 5.95], [8.76, 4.77, 8.35], [3.03, 0.38, 3.26], [2.72, 5.54, 4.74], [0.18, 1.33, 3.15], [9.34, 5.59, 1.1], [1.35, 4.46, 9.26], [2.79, 3.04, 3.93], [4.14, 10.12, 0.52], [9.42, 9.07, 4.89], [7.48, 0.4, 2.95], [2.78, 9.12, 8.22], [5.13, 8.44, 2.89], [1.33, 7.37, 9.98], [3.3, 6.3, 7.67], [1.21, 0.31, 0.5], [9.61, 8.7, 1.75], [8.27, 3.44, 2.79], [5.48, 0.61, 8.54], [6.59, 5.92, 9.66], [4.31, 7.08, 0.18], [1.95, 5.42, 2.09], [6.81, 2.91, 7.41], [5.18, 5.21, 3.25]], "H": [[8.74, 10.01, 8.15], [4.87, 0.76, 5.91], [6.7, 9.56, 5.21], [10.22, 3.46, 4.8], [5.88, 3.16, 3.65], [8.94, 4.86, 5.62], [4.71, 9.03, 3.71], [7.69, 4.2, 3.34]], "Si": [[9.26, 6.97, 2.49], [6.82, 8.98, 2.44], [5.1, 5.18, 0.37], [2.88, 0.79, 1.39], [0.96, 0.73, 8.9], [8.63, 9.13, 0.19], [3.69, 0.24, 8.96], [2.71, 3.15, 9.66], [5.81, 6.94, 3.71], [6.93, 0.68, 4.72], [5.9, 0.19, 0.09], [1.03, 8.8, 0.99], [9.12, 5.81, 6.75], [7.05, 2.12, 2.08], [9.99, 3.55, 9.11], [2.94, 3.89, 2.3], [4.2, 1.8, 3.82], [0.33, 7.78, 8.45], [3.31, 7.01, 5.84], [3.96, 8.41, 1.45], [1.82, 5.21, 7.56], [8.7, 1.4, 10.11], [2.14, 9.72, 6.51], [3.03, 7.45, 9.1], [0.66, 1.87, 1.4], [0.95, 5.68, 0.45], [5.96, 7.67, 9.77], [9.4, 10.01, 3.16], [8.29, 1.69, 7.2], [8.44, 6.06, 9.73], [6.3, 6.96, 6.88], [5.86, 2.44, 9.03], [0.58, 7.73, 5.22], [4.55, 4.94, 7.92], [9.35, 2.49, 4.08], [1.78, 1.45, 4.19], [4.58, 5.07, 4.98]]}}, "density": {"method": "It's an input.", "g_per_cm3": 2.7}, "pressure": {"method": "The static pressure at that density, in r²SCAN+rVV10 by our DFT code.", "known_error": "It was within 1.5 GPa of VASP's in 19 films. It depends on the quench, and isn't a prediction of a deposited film's stress.", "gpa": -3.2}, "thermal_conductivity": {"method": "Calculated by the harmonic theory of Allen and Feldman, in r²SCAN+rVV10 without spin, by our plane-wave PAW DFT code. That relaxed the cell's atoms again at its volume, to 0.003 eV/Å, and found its force constants by perturbation theory, at 500 eV and the k-point (¼, ¼, ¼). They were interpolated to 4×4×4 wavevectors, with the long-ranged forces of the Born charges. A mode's diffusivity sums its couplings to the others by the heat flux, and we gave that sum's delta function a Gaussian's standard deviation of 1.9 meV, which is four spacings of the lower half of the modes. The modes have Bose–Einstein statistics, and the structure is frozen at every temperature. Anharmonicity, the long free paths of sound waves, any electrons' heat and a film's interfaces are left out.", "known_error": "It failed its check, and can read far too low. For 17 films of silicon nitride, silicon and carbon at room temperature, it gave a median 0.7 of the measured value, and 0.4 to 1.0 for eight in ten. It told them apart no better than one constant does. Hydrogenated silicon came out at a third of the measured value, and a bulk diamond-like carbon at under a tenth. Three carbon films read 0.8 to 1.5 at room temperature, and 0.4 to 0.9 at 100 K.", "cautions": ["Some of these results are doubtful; see the notes after them."], "at_300_k_w_per_m_k": 1.44, "along_x_y_and_z_at_300_k_w_per_m_k": [1.35, 1.47, 1.51], "by_temperature_w_per_m_k": {"100 K": 0.55, "150 K": 0.888, "200 K": 1.14, "250 K": 1.31, "300 K": 1.44, "400 K": 1.61, "500 K": 1.7, "600 K": 1.76}, "notes_on_the_results": {"cautions": ["In this cell, halving or doubling the Gaussian changes the value at 300 K by 15%.", "In this cell, halving or doubling the Gaussian changes the value at 100 K by 33%."]}}, "dielectric_response": {"method": "Perturbation theory in r²SCAN+rVV10 by our DFT code, on a shifted 2×2×2 mesh, with the ions' part from the harmonic modes at Γ. One soft mode can dominate that part in a cell.", "known_error": "These weren't checked against measurements, and defect levels in a quenched cell's gap can inflate them. In 16 cells the electronic constant was a median 7% above that of a method in VASP, and the static one 11%.", "electronic_dielectric_constant": 7.52, "static_dielectric_constant": 11.0, "mean_born_charges_e": {"B": 1.53, "C": -2.34, "H": -0.2, "Si": 2.65}}, "notes_on_the_results": {"remarks": ["1 of the 6 melts ended with crystallites or stacked layers, and is left out."]}, "run_times": ["r²SCAN+rVV10 relaxation, perturbation theory with a field and Allen–Feldman sums in our DFT code (106 atoms): 681 s on 16 vCPUs (AMD EPYC)."]}